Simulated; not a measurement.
{"formula": "Rh4InGa3", "space_group": "I4/mmm", "property": "electric field gradients and quadrupole couplings", "method": {"name": "r²SCAN", "program": "dft", "known_error": "In our tests on 74 crystals, 83 quadrupole couplings of various elements lay typically 10% from the measured ones, and within 25% four times in five, though small ones can be far off."}, "notes": ["The gradients are for atoms at rest. Vzz is the tensor's principal value of largest size. A coupling is the size of eQVzz/h, for the isotope's tabulated quadrupole moment Q (Stone, IAEA, INDC(NDS)-0833, 2021). A site's number counts its element's sites in the structure's order.", "Spin–orbit coupling is left out, which can move the gradients at and beside In. In our tests it moved some heavy elements' by next to nothing, and Bi's in Bi₂Se₃ by over half."], "caution": "Some of these results are doubtful; see the notes after them.", "values": {"sites": {"Rh": {"Vzz_1e21_V_per_m2": 1.96, "asymmetry": 0.44}, "In": {"Vzz_1e21_V_per_m2": -3.37, "asymmetry": 0.0, "isotope": "115In", "quadrupole_coupling_size_MHz": 62.9, "highest_NQR_line_MHz": 10.5}, "Ga1": {"Vzz_1e21_V_per_m2": -0.89, "asymmetry": 0.0, "Vzz_axis": "along c", "isotope": "69Ga", "quadrupole_coupling_size_MHz": 3.66, "highest_NQR_line_MHz": 1.83}, "Ga2": {"Vzz_1e21_V_per_m2": -1.2, "asymmetry": 0.0, "Vzz_axis": "along c", "isotope": "69Ga", "quadrupole_coupling_size_MHz": 4.96, "highest_NQR_line_MHz": 2.48}}}, "structure": {"cell": {"a": 4.231, "c": 12.787}, "sites": [["Rh", "8g", 0, 0.5, 0.1322], ["In", "2a", 0, 0, 0], ["Ga", "2b", 0, 0, 0.5], ["Ga", "4e", 0, 0, 0.2506]], "relaxed_in": "r²SCAN", "starting_structure": "a calculated one from the Alexandria database"}, "ground_state": {"method": "r²SCAN", "program": "dft", "energy_above_hull_meV_per_atom": 45, "magnetic_order": "none"}, "notes_on_the_results": {"notes": ["By Löwdin's projections, Ga1's p orbital along the axis of Vzz holds 0.73 electrons, and the two across it 0.72 each on average; Ga2's p orbital along the axis of Vzz holds 0.74 electrons, and the two across it 0.71 each on average. These counts move charge from anions to cations, so they compare only between sites with like neighbours, and to about 0.03 electron. In our tests an imbalance of under 0.2 electron followed the gradient poorly.", "At Rh and In, a coarser mesh of k-points may change the gradient by up to a quarter, or by 0.04 × 10²¹ V/m² where it is small."]}, "run_times": {"this_property": ["r²SCAN single point with electric field gradients (8 atoms, 4,000 k-points): 15 s on 16 vCPUs (AMD EPYC).", "r²SCAN single point with electric field gradients (8 atoms, 1,728 k-points): 22 s on 4 vCPUs (AMD EPYC).", "r²SCAN single point (8 atoms, 800 k-points): 23 s on 4 vCPUs (AMD EPYC).", "Together these used 7.0 vCPU-minutes."]}}